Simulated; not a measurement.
{"formula": "La2IrInC", "space_group": "P4/mmm", "property": "orbital make-up of the electronic states", "method": {"name": "r²SCAN, with Löwdin's projections of the states", "program": "our DFT code", "known_error": "In our tests on 61 crystals, our DFT code and VASP agreed within 0.05 eV on a centre and 1 point on a share nine times in ten, but another choice of orbitals often changes a share by 10 to 60% of itself, and typically moves a centre by 0.1 eV, or by 0.3 for an early metal's d and 0.7 for a metal's p."}, "notes": ["Our DFT code projects the states on free atoms' orbitals, made orthogonal by Löwdin's method, and our own script averages over energy, so counts and shares are approximate.", "A shell's centre is the mean energy of the middle 80% of its filled states, over all its element's atoms, and its marks are the means around their 10% and 90% points. Its count includes its share of the bonds, so a formally empty shell has one too.", "Energies are from the Fermi level, and states are counted down to −12 eV, or −17 for La 5d, In 5s, In 5p and C 2p. A shell may have gaps between its marks, so its centre is a mean and needn't be a level. Weight in a distant band can pull a mark far out, and the centre too.", "Densities of states are of both spins, and are converged to about 5%, except beside narrow peaks and in dips. Those at the Fermi level are averaged over about 0.1 eV, so beside a steep edge they take in its tail.", "The rest of the states lies in shells that aren't named, such as most elements' outer s, or in no orbital, as between the atoms. Most metals' empty p shells aren't projected on, so their neighbours' counts and shares take in part of that weight.", "The d shell of La is wide enough to take in part of the neighbours' states, so its weight in the filled states and at the Fermi level can be too high.", "The f shell of La is empty in the free atom, so its count is mixed in from other states, and its weight in the filled states and at the Fermi level depends much on the projection.", "These states are calculated without spin–orbit coupling, which would split In 5p and Ir 5d."], "values": {"filled_shells": {"La 5d": {"electrons_per_atom": 2.0, "centre_eV": -2.57, "lower_mark_eV": -6.6, "upper_mark_eV": -0.5}, "La 4f": {"electrons_per_atom": 0.2, "centre_eV": -1.68, "lower_mark_eV": -4.6, "upper_mark_eV": -0.2}, "Ir 5d": {"electrons_per_atom": 7.6, "centre_eV": -3.05, "lower_mark_eV": -5.4, "upper_mark_eV": -1.5}, "In 5s": {"electrons_per_atom": 1.2, "centre_eV": -5.64, "lower_mark_eV": -6.3, "upper_mark_eV": -3.3}, "In 5p": {"electrons_per_atom": 1.9, "centre_eV": -1.65, "lower_mark_eV": -3.5, "upper_mark_eV": -0.3}, "C 2p": {"electrons_per_atom": 3.2, "centre_eV": -3.68, "lower_mark_eV": -6.3, "upper_mark_eV": -1.3}}, "states_at_the_fermi_level_per_eV_per_atom": 0.61, "mean_states_per_eV_per_atom_in_ranges_from_the_fermi_level": {"−1.5 to 0 eV": 0.53, "−0.3 to 0 eV": 0.52, "0 to 0.3 eV": 0.72, "0 to 1.5 eV": 0.9}, "shares_at_the_fermi_level_percent": {"La 5d": 35, "In 5p": 24, "Ir 5d": 18, "La 4f": 8, "C 2p": 7, "In 5s": 2, "the rest": 7}, "states_at_the_fermi_level_per_eV_per_atom_of_its_element": {"La 5d": 0.53, "La 4f": 0.12, "Ir 5d": 0.55, "In 5s": 0.055, "In 5p": 0.74, "C 2p": 0.2}}, "structure": {"cell": {"a": 5.499, "c": 3.885}, "sites": [["La", "2e", 0, 0.5, 0.5], ["Ir", "1a", 0, 0, 0], ["In", "1c", 0.5, 0.5, 0], ["C", "1b", 0, 0, 0.5]], "relaxed_in": "r²SCAN", "starting_structure": "a calculated one from the Alexandria database"}, "ground_state": {"method": "r²SCAN", "program": "our DFT code", "energy_above_hull_meV_per_atom": 83, "magnetic_order": "none"}, "notes_on_the_results": {"notes": ["Within 1.5 eV of the Fermi level the density of states, per eV and atom and averaged over about 0.1 eV, is highest (1.26) at +1.15 eV. Within 1.5 eV of the Fermi level it is lowest (0.39) at −0.70 eV."]}, "run_times": {"this_property": ["Our DFT code, r²SCAN single point with density of states (5 atoms, 441 k-points, 2,448-point k-mesh for the density of states): 27 s on 4 vCPUs (AMD EPYC)."]}}